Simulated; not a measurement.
{"formula": "Ca2Zn4AlGe3", "space_group": "P-4m2", "property": "Bader charges", "method": {"name": "r²SCAN, with Bader's analysis of the density", "program": "our DFT code", "known_error": "In our tests on over 100 crystals, our DFT code's and VASP's mean charges of an element differed by 0.01 e in the median, and by about 0.3 e at most, in perchlorates, where our DFT code's match a calculation with all the electrons."}, "notes": ["Sites are numbered by element in the order of the structure's list, and are given only where an element's atoms differ by 0.05 e or more.", "A Bader charge is not an oxidation state: in a salt it's usually smaller, and in an alloy it also counts how the atoms share the space.", "Our own script averages the atoms' charges, and gives any maximum of the density on a bond between two like atoms of a non-metal or metalloid to those atoms.", "Electrons between the atoms, as in an electride, count as an atom's unless the density has a maximum there."], "values": {"mean_charges_e": {"Ca": 1.41, "Zn": -0.19, "Al": 0.76, "Ge": -0.94}, "charges_of_unlike_sites_e": {"Zn1": 0.18, "Zn2": 0.16, "Zn3": -0.55, "Ge1": -0.76, "Ge2": -1.02}, "mean_basin_volumes_Å3": {"Ca": 14.3, "Zn": 17.8, "Al": 15.2, "Ge": 24.7}}, "structure": {"cell": {"a": 4.174, "c": 10.84}, "sites": [["Ca", "2g", 0, 0.5, 0.2437], ["Zn", "1a", 0, 0, 0], ["Zn", "1b", 0.5, 0.5, 0], ["Zn", "2g", 0, 0.5, 0.6398], ["Al", "1c", 0.5, 0.5, 0.5], ["Ge", "1d", 0, 0, 0.5], ["Ge", "2g", 0, 0.5, 0.8633]], "relaxed_in": "r²SCAN", "starting_structure": "a calculated one from the Alexandria database"}, "ground_state": {"method": "r²SCAN", "program": "our DFT code", "energy_above_hull_meV_per_atom": 33, "magnetic_order": "none"}, "run_times": {"this_property": ["Our DFT code, r²SCAN single point with Bader charges (10 atoms, 432 k-points): 40 s on 4 vCPUs (AMD EPYC)."]}}